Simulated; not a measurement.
{"formula": "ZrO2", "space_group": "Pbca", "property": "orbital make-up of the electronic states", "method": {"name": "r²SCAN, with Löwdin's projections of the states", "program": "our DFT code", "known_error": "In our tests on 61 crystals, our DFT code and VASP agreed within 0.05 eV on a centre and 1 point on a share nine times in ten, but another choice of orbitals often changes a share by 10 to 60% of itself, and typically moves a centre by 0.1 eV, or by 0.3 for an early metal's d and 0.7 for a metal's p."}, "notes": ["Our DFT code projects the states on free atoms' orbitals, made orthogonal by Löwdin's method, and our own script averages over energy, so counts and shares are approximate.", "A shell's centre is the mean energy of the middle 80% of its filled states, over all its element's atoms, and its marks are the means around their 10% and 90% points. Its count includes its share of the bonds, so a formally empty shell has one too.", "What a shell has below the lowest energy that is counted, as in the 2s bands of N, O and F, is left out, so its count can be short.", "Energies are from the valence-band top, and states are counted down to −12 eV. A shell may have gaps between its marks, so its centre is a mean and needn't be a level. Weight in a distant band can pull a mark far out, and the centre too.", "The shares of the highest filled and the lowest empty state are means over any states that are degenerate with them. Those within 0.3 eV can differ, since a flatter band nearby can outweigh that state.", "The rest of the states lies in shells that aren't named, such as most elements' outer s, or in no orbital, as between the atoms. Most metals' empty p shells aren't projected on, so their neighbours' counts and shares take in part of that weight.", "The remaining notes are on the crystal's structure and ground state.", "The gap in r²SCAN is typically 20 to 30% too narrow, by our tests."], "structure": {"cell": {"a": 5.099, "b": 10.092, "c": 5.27}, "sites": [["Zr", "8c", 0.247, 0.1155, 0.0342], ["O", "8c", 0.0022, 0.0222, 0.7388], ["O", "8c", 0.1277, 0.7104, 0.3742]], "relaxed_in": "r²SCAN", "starting_structure": "a calculated one from the Materials Project"}, "values": {"filled_shells": {"Zr 4d": {"electrons_per_atom": 1.7, "centre_eV": -3.2, "lower_mark_eV": -4.5, "upper_mark_eV": -1.2}, "O 2p": {"electrons_per_atom": 4.9, "centre_eV": -2.18, "lower_mark_eV": -4.2, "upper_mark_eV": -0.5}}, "shares_within_0.3_eV_of_the_valence_band_top_percent": {"O 2p": 95, "Zr 4d": 3, "the rest": 2}, "shares_within_0.3_eV_of_the_conduction_band_bottom_percent": {"Zr 4d": 90, "O 2p": 7, "the rest": 3}, "shares_of_the_highest_filled_state_percent": {"O 2p": 97, "Zr 4d": 1, "the rest": 2}, "shares_of_the_lowest_empty_state_percent": {"Zr 4d": 91, "O 2p": 6, "the rest": 3}}, "ground_state": {"method": "r²SCAN", "program": "our DFT code", "energy_above_hull_meV_per_atom": 13, "magnetic_order": "none"}, "notes_on_the_results": {"notes": ["The remaining notes are on the crystal's structure and ground state.", "The crystal lies 13 meV per atom above another structure of this formula, a measured one (COD 2300296) in space group P2_1/c."]}, "run_times": {"this_property": ["Our DFT code, r²SCAN single point with density of states (24 atoms, 75 k-points, 726-point k-mesh for the density of states): 31 s on 16 vCPUs (AMD EPYC)."]}}